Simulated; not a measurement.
{"material": "P6₃/mmc V₂AlC(0001) on I4/mcm CuAl₂(110)", "family": "joints between two conductors", "design": {"substrate": "CuAl2", "film": "V2AlC", "fit": 1}, "method": "One abrupt interface between two stoichiometric slabs in vacuum, at 0 K, with the film strained to the substrate. Indices are on the axes of each space group's standard setting. Each crystal was relaxed beforehand in r²SCAN+rVV10 in VASP. The learned potential PET-MAD ranked its faces and endings, and with D3 chose the arrangement, and but for magnetic metals and some other magnets set the film's thinning and inner displacements and each slab's far face, which DFT holds as they are. r²SCAN+rVV10 in our DFT code (PAW, 480 eV, dipole correction) relaxed up to 6 Å on each side of the interface, and the same atoms of each slab alone, for up to three pairs of endings. The values are those of the pair with the highest work of separation less the cost of its two cuts, which is the potential's less what the bare slabs gain in DFT.", "check_against_measurements": {"summary": "The works were compared with published values for 30 pairs. The 6 pairs of solid elements, whose values rest on estimated surface energies, were 0.27 J/m² off (root mean square), but the 24 of a metal on a carbide, nitride or boride, mostly measured as liquid drops and then raised by 28% (the median by which the solid metals' calculated surface energies exceed their liquids' measured surface tensions), were 1.3 J/m² too high on average, and their differences hardly beat predicting none (1.15 against 1.26 J/m²). The work functions of 41 faces, nearly all of elements, were 0.31 eV off, and 0.11 eV too low on average. Works between other compounds, and the distance, are unchecked. About a fifth of the library was added after this comparison: most of its magnets, ordered alloys and semimetals, every crystal of over 24 atoms, and those with Pr, Nd or a noble gas.", "properties": {"work of separation": {"bar": "missed, with an error in a change of 1.18 J/m², against a bar of 0.45 and 1.44 for predicting no change", "least_change_taken_as_resolved": "1.45 J/m²"}, "contact potential": {"bar": "missed, with an error in a change of 0.41 eV, against a bar of 0.30 and 0.82 for predicting no change", "least_change_taken_as_resolved": "0.45 eV"}}}, "warnings": ["Nothing tests how far the two crystals would react in time, or whether this interface could be grown. Other faces, endings or oxygen contents can give very different values."], "substrate": {"formula": "CuAl2", "space_group": "I4/mcm", "lattice_lengths_A": [5.99, 5.99, 4.791], "face": "(110)", "cells_in_the_ending": 1, "outer_planes_before_relaxing": "Al₂, Al at 1.3 Å, Cu₂ at 2.1 Å, Al at 2.9 Å", "on_the_relaxed_bare_face": "each element's outermost atom lies at a depth of 0.0 Å for Al and 2.1 Å for Cu", "bare_work_function_eV": 4.51}, "film": {"formula": "V2AlC", "space_group": "P6_3/mmc", "lattice_lengths_A": [2.88, 2.88, 13.097], "face": "(0001)", "cells_in_the_ending": 1, "outer_planes_before_relaxing": "V, C at 1.1 Å, V at 2.3 Å", "on_the_relaxed_bare_face": "each element's outermost atom lies at a depth of 0.0 Å for V, 1.1 Å for C and 4.5 Å for Al", "note": "The lattice lengths are the unstrained crystal's, and the bare levels the strained film's.", "bare_work_function_eV": 5.03}, "fit": "3 cells of V₂AlC(0001) on 1 of CuAl₂(110), with [01-10] along [001], in 20.3 Å² and 42 atoms; the film is strained by −1.9% and −3.9% in the plane and +1.6% along its normal", "values": {"work_of_separation_J_per_m2": 4.71, "shortest_distance_across_A": 2.62, "contact_potential_eV": 0.52}, "standard_errors": {}, "definitions": {"work_of_separation_J_per_m2": "The energy to part the interface into two relaxed slabs, with the film still strained.", "shortest_distance_across_A": "The shortest distance between an atom of the substrate and one of the film.", "contact_potential_eV": "The film's work function less the substrate's, on the bare faces that join."}, "search": ["the learned potential PET-MAD, with D3's dispersion, relaxed 32 placings of 4 pairs of endings, and has a work of separation of 5.19 J/m² for this one", "CuAl₂ ends, before relaxing and in one cell of its face, in Al₂, Al at 1.3 Å, Cu₂ at 2.1 Å, Al at 2.9 Å", "V₂AlC ends, before relaxing and in one cell of its face, in V, C at 1.1 Å, V at 2.3 Å"], "other_endings": ["in the same DFT with CuAl₂ ending in Al, Cu₂ at 0.8 Å, Al at 1.5 Å, Al₂ at 2.9 Å, which ranks 0.27 J/m² behind: contact potential +0.58 eV and work of separation 4.43 J/m², with a bare work function of 4.46 eV for CuAl₂ and V–Al nearest across (its joined cell's furthest atom, of Al, moved 0.54 Å)"], "bonding": "shortest distance across 2.62 Å (V–Al, the film's atom first); contacts within 1.17 times their covalent radii and 0.7 Å of both atoms' shortest: V–Al 44.3 per nm² at 2.62–2.87 Å", "structure": {"cell_A": [[4.791, 0.0, 0.0], [2.396, 4.236, 0.0], [0.0, 0.0, 38.4]], "symbols": "Al Cu Cu Al Al Al Al Cu Cu Al Al Al Al Cu Cu Al Al Al Al V C V Al V C V Al V C V Al V C V Al V C V Al V C V", "substrate_atoms": 18, "positions_from_the_learned_potential_A": [[4.79, 2.12, 7.18], [1.2, 0.0, 7.62], [3.59, 0.0, 7.61], [2.4, 2.12, 8.33], [4.79, 3.49, 9.72], [4.79, 0.75, 9.72], [2.4, 2.12, 11.05], [3.59, 0.0, 11.8], [1.2, 0.0, 11.8], [4.79, 2.12, 12.57], [2.39, 3.51, 13.85], [2.39, 0.73, 13.85], [3.92, 2.12, 15.59], [1.03, 0.45, 15.91], [5.82, 3.79, 15.91], [1.91, 2.12, 17.81], [4.32, 3.55, 17.96], [4.32, 0.69, 17.96], [1.93, 2.12, 31.22], [5.92, 3.53, 29.01], [2.73, 3.53, 27.86], [1.94, 2.11, 26.7], [5.94, 3.53, 24.53], [1.94, 2.12, 22.36], [2.73, 3.53, 21.21], [5.93, 3.52, 20.06], [4.32, 0.7, 31.22], [3.53, 2.11, 29.01], [5.13, 2.11, 27.86], [4.33, 0.7, 26.7], [3.55, 2.11, 24.53], [4.33, 0.71, 22.36], [5.12, 2.11, 21.2], [3.52, 2.11, 20.03], [4.32, 3.53, 31.22], [1.13, 0.7, 29.01], [2.73, 0.7, 27.86], [4.33, 3.53, 26.7], [1.15, 0.7, 24.53], [4.33, 3.52, 22.36], [2.73, 0.7, 21.21], [1.14, 0.71, 20.06]], "relaxed_positions_A": [[4.79, 2.12, 7.18], [1.2, 0.0, 7.62], [3.59, 0.0, 7.61], [2.4, 2.12, 8.33], [4.79, 3.49, 9.72], [4.79, 0.75, 9.72], [2.4, 2.12, 11.05], [3.59, 0.0, 11.8], [1.2, 0.0, 11.8], [4.79, 2.12, 12.57], [2.32, 3.48, 13.88], [2.31, 0.76, 13.88], [4.26, 2.13, 15.38], [0.99, 0.24, 15.96], [5.78, 4.02, 15.95], [1.98, 2.1, 17.71], [4.37, 3.52, 17.98], [4.37, 0.69, 17.98], [1.97, 2.1, 31.24], [5.97, 3.51, 29.03], [2.78, 3.51, 27.88], [1.98, 2.1, 26.72], [5.99, 3.51, 24.55], [1.98, 2.09, 22.37], [2.77, 3.51, 21.22], [5.96, 3.5, 20.07], [4.37, 0.69, 31.24], [3.57, 2.1, 29.03], [5.17, 2.1, 27.88], [4.38, 0.69, 26.72], [3.59, 2.1, 24.55], [4.37, 0.68, 22.37], [5.16, 2.1, 21.22], [3.55, 2.1, 20.04], [4.37, 3.51, 31.24], [1.18, 0.69, 29.03], [2.78, 0.69, 27.88], [4.38, 3.51, 26.72], [1.2, 0.69, 24.55], [4.37, 3.51, 22.37], [2.77, 0.68, 21.21], [1.17, 0.7, 20.07]], "largest_force_eV_per_A": 0.02}, "run_times": ["structure search with the learned potential PET-MAD and D3 (42 atoms): 92 s on 16 vCPUs (AMD EPYC).", "r²SCAN+rVV10 relaxation of a slab in our DFT code, 5 runs (18 to 42 atoms): 23 to 86 s each on 16 vCPUs (AMD EPYC).", "r²SCAN+rVV10 single point of a slab in our DFT code, 5 runs (18 to 42 atoms): 21 to 62 s each on 16 vCPUs (AMD EPYC, Intel Xeon)."]}